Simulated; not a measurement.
{"formula": "Mg3MoN4", "space_group": "Pmn2_1", "property": "point defect", "of": {"defect": "Mo on N's site", "site": ["N", "2a", 0, 0.8266, 0.1381]}, "method": {"name": "HSE06 supercell at one k-point, with the atoms held where r²SCAN left them after a search in PBEsol, and corrected for its size", "program": "VASP 6.6.1, with our DFT code for the band gap and the permittivities, and pydefect 0.10.1 for the correction", "known_error": "This sort of defect wasn't checked systematically, but donors' levels deeper than 0.1 eV were 0.3 eV from measured ones on average, and anion vacancies' 0.5 eV."}, "notes": ["Each charge's spin was chosen at a k-point that splits degenerate levels, and in PBEsol unless another came close there, so a higher one may be the true one. Only the nearest neighbours are listed, so longer bonds may be left out.", "The remaining notes are on the crystal's structure and ground state.", "The gap in r²SCAN is typically 20 to 30% too narrow, by our tests."], "caution": "Some of these results are doubtful; see the notes after them.", "values": {"host_band_gap_eV": 4.25, "stable_charges": [2, 1, 0, -1, -2], "further_charges_may_be_stable": true, "transition_levels": [{"charges": "+2/+1", "above_valence_band_eV": 2.71, "below_conduction_band_eV": 1.54}, {"charges": "+1/0", "above_valence_band_eV": 2.92, "below_conduction_band_eV": 1.34}, {"charges": "0/-1", "above_valence_band_eV": 3.56, "below_conduction_band_eV": 0.7}, {"charges": "-1/-2", "above_valence_band_eV": 3.98, "below_conduction_band_eV": 0.28}]}, "structure": {"cell": {"a": 6.726, "b": 5.816, "c": 5.229}, "sites": [["Mg", "2a", 0, 0.1612, 0], ["Mg", "4b", 0.2476, 0.3309, 0.4993], ["Mo", "2a", 0, 0.8293, 0.4906], ["N", "2a", 0, 0.1351, 0.5969], ["N", "2a", 0, 0.8266, 0.1381], ["N", "4b", 0.2305, 0.6774, 0.5976]], "relaxed_in": "r²SCAN", "starting_structure": "a calculated one from the Materials Project"}, "ground_state": {"method": "r²SCAN", "program": "our DFT code", "energy_above_hull_meV_per_atom": 0, "magnetic_order": "none"}, "notes_on_the_results": {"notes": ["Charges from +2 to −3 were calculated, in a supercell of 64 atoms whose images lie 10.3 Å apart. There, at one mean-value k-point, away from Γ, VASP relaxed 30 defect structures with PBEsol, and then, with r²SCAN, the best at each charge that the defect held. A relaxation stops, often at its first step in the second functional, once it is predicted to gain under 4 meV more in the first or 8 meV in the second, and that gain is counted. One that runs out of steps may have up to 50 meV left. The size correction (after Kumagai and Oba) uses a static permittivity of 8.6 to 10.8 by axis. Of two sites it is on the one that is lowest at a charge of +1, by 2.32 eV in PBEsol. Its other charges were started only there, and on another site its levels may differ.", "VASP then ran HSE06 on six of the defect's structures and on the perfect cell, with the atoms held. Those are the states that were stable in r²SCAN or might become so, with any other spin that lay lowest in PBEsol but that neither of the two could hold, and the hybrid hasn't tested any other charge. The valence-band top is the perfect cell's highest level, moved by r²SCAN's step from its k-point to the true top, and the gap of 4.3 eV is HSE06's by our DFT code.", "As the Fermi level rises through the gap, the defect's charge seems to go from +2 to +1, then 0, then −1, then −2. (+2/+1) lies 2.71 eV above the valence-band top and 1.54 eV below the conduction-band bottom. (+1/0) lies 2.92 eV above the valence-band top and 1.34 eV below the conduction-band bottom. (0/−1) lies 3.56 eV above the valence-band top and 0.70 eV below the conduction-band bottom. (−1/−2) lies 3.98 eV above the valence-band top and 0.28 eV below the conduction-band bottom.", "Counting from the valence-band top, the study from r²SCAN's energies, in the same gap, has (+2/+1) at 2.57 eV; (+1/0) at 2.92 eV; (0/−1) at 3.53 eV; (−1/−2) at 4.00 eV.", "At a charge of +1, with two unpaired electrons and 71% of the atoms' spin on one Mo, it has 4 N at 2.23 to 2.69 Å, 1 Mo at 2.45 Å and 1 Mg at 2.69 Å, where N had 1 Mo at 1.84 Å and 3 Mg at 2.07 Å (of which 2 Mg are now 2.96 to 3.01 Å away), and lies 1.5 Å off the site, and one Mg atom has moved 1.9 Å away from the defect's site. At a charge of 0, with one unpaired electron and 81% of the atoms' spin on one Mo, it has 3 N at 2.16 to 2.28 Å, 1 Mo at 2.37 Å and 2 Mg at 2.50 to 2.62 Å, where N had 1 Mo at 1.84 Å and 3 Mg at 2.07 Å (of which 1 Mg is now 3.26 Å away), and lies 1.5 Å off the site. At a charge of +2, with three unpaired electrons and 60% of the atoms' spin on one Mo, it has 5 N at 2.19 to 2.67 Å, 1 Mo at 2.58 Å and 2 Mg at 2.60 Å, where N had 1 Mo at 1.84 Å and 3 Mg at 2.07 Å (of which 3 Mg are now 2.72 to 3.88 Å away), and lies 1.9 Å off the site, and one Mo atom has moved 1.0 Å away from the defect's site. At a charge of −1, it has 3 N at 2.15 to 2.38 Å, 1 Mo at 2.35 Å and 2 Mg at 2.47 to 2.59 Å, where N had 1 Mo at 1.84 Å and 3 Mg at 2.07 Å (of which 1 Mg is now 3.16 Å away), and lies 1.5 Å off the site. At a charge of −2, with one unpaired electron and 69% of the atoms' spin on one Mo, it has 2 N at 2.11 Å, 1 Mo at 2.34 Å and 2 Mg at 2.49 to 2.52 Å, where N had 1 Mo at 1.84 Å and 3 Mg at 2.07 Å (of which 1 Mg is now 3.08 Å away), and lies 1.4 Å off the site.", "At a charge of −1, HSE06 leaves a force of 0.8 eV/Å, net of any in the perfect cell, on an atom, so that state might gain up to some tenths of an eV by relaxing.", "It didn't settle on every site, so a lower one may have been missed. Where Mo has a partly filled d or f shell, its levels are less sure, since its structures and spins come from semilocal functionals, and a hybrid too can misplace such a shell. That near the conduction-band bottom, and at so high a charge, (−1/−2) may not lie in the gap at all, given the error of the correction for the cell's size.", "The study in r²SCAN has these doubts, which the hybrid hasn't tested. A separate search, for the crystal's doping limits, found this defect lower, with a formation energy at the valence-band top of −0.22 eV at a charge of +7, −0.57 eV at +6, −0.32 eV at +5, 0.42 eV at +4 and 1.65 eV at +3, though perhaps on another site. So a stable charge or a level may be missing or wrong here.", "In r²SCAN another spin lay about as low at a charge of +2. The hybrid may not have been run with that spin, so such a charge may be more stable than it seems here.", "The charge +1 is stable by only 0.10 eV, which is within this method's error, so it may not be stable at all. In the study in r²SCAN, the last electron at a charge of −2 is bound hardly more deeply, if at all, than one that traps itself in the perfect crystal, which gains 0.30 eV with its self-interaction avoided. So it may belong or pass to the host, and that charge may not be stable. HSE06 often makes so wide a gap too narrow, by a few tenths of an eV or, in the widest, by over 2 eV, so levels may lie further from one edge or both than is given, and one just inside the true gap may be missed.", "The remaining notes are on the crystal's structure and ground state.", "Learned potentials relaxed some other structures of this formula and put them higher, and DFT didn't calculate them, so one may still be lower."]}, "run_times": {"this_property": ["Our DFT code, r²SCAN single point (16 atoms, 48 k-points): 7 s on 4 vCPUs (AMD EPYC 9R45).", "Our DFT code, HSE06 single point with band energies (16 atoms, 36 k-points, bands at 6 k-points): 66 s on 16 vCPUs (AMD EPYC).", "Our DFT code, r²SCAN single point with band energies (16 atoms, 108 k-points, bands at 4 k-points): 15 s on 4 vCPUs (AMD EPYC).", "Our DFT code, r²SCAN DFPT Γ-point phonons, permittivity and Born charges with their ground state (16 atoms, 48 k-points, further k-points of its own for the field's response): 91 s on 4 vCPUs (Intel Xeon 6975P-C).", "pydefect, finite-size charge corrections, 37 runs: 2 to 3 s each on 4 vCPUs (AMD EPYC), summing to 81 s.", "Its runs, timed or not, include those on the perfect crystal, and the semilocal search for the defect's structures."]}}